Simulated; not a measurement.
{"material": "amorphous Zr₀.₆Pr₀.₄O₁.₈ on monolayer WSe₂", "family": "amorphous insulators on monolayer channels", "design": {"channel": "WSe2", "host": "Zr", "guest": "Pr", "share": 0.4, "nitrogen": 0}, "what": "one periodic stack of amorphous Zr₀.₆Pr₀.₄O₁.₈ and monolayer WSe₂, with two interfaces", "formula": "Pr16W12Zr24H8O76Se24", "method": "A stack is periodic, with one perfect trigonal prismatic sheet of 12 formula units between the two faces of a film of the insulator. The film was melted and quenched alone by the learned potential PET-MAD, with every mass set to 25 u, and four hydrogens on each face, which extra anions balance (two H₂O in an oxide). Restraints kept it within 21 Å, the anions apart, and each hydrogen on an anion near its face. That potential, with D3's dispersion, laid the sheet on the film and set the stack's height. Then r²SCAN+rVV10 relaxed its atoms for up to about eight steps at Γ, and r²SCAN at one other k-point lined up the sheet and the film's middle by the potentials at their atoms. The insulator's edges are medians over 6 cells of the glass alone, which PET-MAD quenched and r²SCAN relaxed. They are from PBE0 with 1/ε∞ of exact exchange, in one snapshot of PET-MAD's zero-point and 300 K vibrations. The sheet is cut from the 2H crystal, as r²SCAN+rVV10 relaxes that. Its edges are the free sheet's in HSE06, each moved as spin–orbit coupling moves r²SCAN's. The code is our DFT code, but for the crystal, the spin–orbit shifts and the glass's ε∞, which are VASP's.", "check_against_measurements": {"summary": "This method failed its check, against 20 barriers for holes by photoemission on MoS₂ and WS₂ of one or more layers. A change of insulator was 1.31 eV off (root mean square), where 0.5 was allowed and predicting no change gives 1.28. The values were 1.0 eV off, and the worst, one each of TiO₂ and ZnO, 2.5 eV. Three changes of channel on silica were 0.95 eV off, against 0.57. Six conduction edges by internal photoemission were from 0.4 eV too low to 1.4 eV too high. These figures are from before hydrogen was tethered to the anions in the melt. The channel's gap, which the barrier for electrons subtracts, is unchecked, as are the density, the permittivity and the bonds.", "properties": {}}, "known_limit": "Where our DFT code holds a lanthanide's 4f shell in the core, it uses pslibrary's PAW files with an added f projector. That projector was set by agreement with VASP, so a repeat in VASP isn't wholly independent.", "caveats": ["The barriers rest on the dipoles of the film's faces, which the potential and the assumed amount of hydrogen set, and the standard errors leave that out. The potential feels no long-range field, and nothing keeps a film unpolarised. So a stack's barriers are for the film's middle, between faces whose own can differ by 2 eV. An insulator that is grown on a sheet may meet it quite differently, and its screening of the sheet's gap isn't included.", "A stack has a gap if r²SCAN gives it over 0.3 eV at its one k-point. The others are averaged in, and the mean is unsound if they are the majority.", "The learned potential treated Pr as La. DFT has Pr with its 4f shell in the core, so the edges leave out any 4f levels.", "By our own rule, a cell is partly crystallised if its cations' strongest Bragg peak is over half a perfect crystal's. Glassy ones have 0.15 to 0.4 of it, and some lie between.", "The hybrid's gaps of these glasses can miss those of real films by about 2 eV either way. Silica's is 9.9 eV against a measured 8.9 (Afanas'ev and Stesmans, 2000).", "The quick quench leaves defects in some films, such as molecules of water, or silicon with under four anions."], "this_stack": {"electron_barrier_ev": 2.21, "hole_barrier_ev": 1.644, "r2scan_gap_at_one_k_point_ev": 2.285}, "mean_of_all_stacks": {"electron_barrier_ev": 2.228, "hole_barrier_ev": 1.626, "percent_with_a_gap": 100.0}, "partly_crystallised": false, "strongest_bragg_peak_of_the_cations": 0.44, "closest_pair_across_without_hydrogen": {"atoms": "Se–O", "angstrom": 3.13}, "hydrogens_on_no_anion": 0, "oxygens_with_two_or_more_hydrogens": 0, "quench_ps": 15.3, "structure_from_learned_potential": {"lattice_angstrom": [[11.424, 0.0, 0.0], [-5.712, 9.894, 0.0], [0.0, 0.0, 25.985]], "sites_fractional": [["W", 0.1745, 0.6621, 0.0583], ["Se", 0.8413, 0.3285, 0.9935], ["Se", 0.8417, 0.3275, 0.1217], ["W", 0.3451, 0.995, 0.0589], ["Se", 0.008, 0.6609, 0.9944], ["Se", 0.0077, 0.6602, 0.1227], ["W", 0.1767, 0.1623, 0.0584], ["Se", 0.8426, 0.8269, 0.9939], ["Se", 0.8405, 0.8279, 0.1219], ["W", 0.3437, 0.4945, 0.0573], ["Se", 0.0097, 0.1616, 0.9942], ["Se", 0.008, 0.1611, 0.1214], ["W", 0.5088, 0.8273, 0.0576], ["Se", 0.1762, 0.496, 0.9946], ["Se", 0.1754, 0.4942, 0.1207], ["W", 0.5093, 0.3274, 0.0574], ["Se", 0.1777, 0.9934, 0.9972], ["Se", 0.1758, 0.9946, 0.1223], ["W", 0.6748, 0.6606, 0.0576], ["Se", 0.3418, 0.3268, 0.9934], ["Se", 0.3437, 0.3284, 0.1214], ["W", 0.8412, 0.9938, 0.0573], ["Se", 0.5088, 0.6609, 0.9932], ["Se", 0.5084, 0.6607, 0.1216], ["W", 0.675, 0.1613, 0.0575], ["Se", 0.3413, 0.8274, 0.9943], ["Se", 0.3429, 0.8271, 0.1223], ["W", 0.8416, 0.4944, 0.058], ["Se", 0.5084, 0.1603, 0.9935], ["Se", 0.5106, 0.1626, 0.1223], ["W", 0.0073, 0.8258, 0.0589], ["Se", 0.6755, 0.4944, 0.9936], ["Se", 0.6747, 0.4945, 0.1218], ["W", 0.0074, 0.3278, 0.0576], ["Se", 0.6749, 0.9943, 0.9934], ["Se", 0.6756, 0.9947, 0.1213], ["O", 0.3606, 0.5961, 0.3222], ["Pr", 0.5087, 0.7503, 0.7132], ["O", 0.6644, 0.387, 0.4038], ["O", 0.6591, 0.4191, 0.7899], ["Zr", 0.4665, 0.3428, 0.3832], ["O", 0.4811, 0.8721, 0.8703], ["O", 0.1222, 0.0023, 0.4141], ["Zr", 0.5491, 0.2369, 0.5605], ["O", 0.8769, 0.1435, 0.3673], ["Zr", 0.0315, 0.8436, 0.8428], ["O", 0.4063, 0.3013, 0.4574], ["O", 0.5966, 0.033, 0.338], ["Pr", 0.854, 0.3796, 0.8153], ["O", 0.4359, 0.0898, 0.5083], ["O", 0.4646, 0.3498, 0.5737], ["Zr", 0.4882, 0.244, 0.8034], ["O", 0.8259, 0.6714, 0.4785], ["O", 0.5132, 0.5402, 0.4048], ["Pr", 0.3337, 0.4071, 0.5187], ["O", 0.4302, 0.2432, 0.7278], ["O", 0.8674, 0.4934, 0.3042], ["O", 0.0491, 0.4061, 0.6781], ["O", 0.9552, 0.0669, 0.6962], ["O", 0.0205, 0.7807, 0.6323], ["Zr", 0.9075, 0.8825, 0.6529], ["O", 0.894, 0.1068, 0.5629], ["Pr", 0.0987, 0.7394, 0.7186], ["O", 0.9386, 0.4581, 0.5989], ["Zr", 0.0545, 0.598, 0.3463], ["O", 0.4442, 0.6049, 0.6292], ["O", 0.5919, 0.5961, 0.7252], ["O", 0.471, 0.0579, 0.7799], ["O", 0.224, 0.3201, 0.692], ["O", 0.3989, 0.1005, 0.608], ["O", 0.2632, 0.8083, 0.5847], ["O", 0.1549, 0.3558, 0.5857], ["O", 0.067, 0.4302, 0.3183], ["O", 0.856, 0.6878, 0.8194], ["O", 0.98, 0.3214, 0.4926], ["O", 0.0847, 0.5546, 0.783], ["O", 0.2014, 0.6322, 0.4021], ["Pr", 0.2082, 0.5813, 0.6098], ["O", 0.0558, 0.2925, 0.7812], ["Zr", 0.7389, 0.98, 0.3309], ["O", 0.1634, 0.1654, 0.4978], ["O", 0.6523, 0.2994, 0.6408], ["Zr", 0.2993, 0.0946, 0.4592], ["O", 0.8475, 0.2042, 0.6356], ["Zr", 0.1805, 0.4732, 0.7424], ["O", 0.2305, 0.3689, 0.2278], ["O", 0.6898, 0.5853, 0.619], ["Pr", 0.4819, 0.4159, 0.6617], ["O", 0.9614, 0.676, 0.3962], ["O", 0.7141, 0.8276, 0.3696], ["O", 0.6654, 0.9546, 0.7671], ["O", 0.2739, 0.3099, 0.3507], ["Pr", 0.4848, 0.0869, 0.6881], ["Pr", 0.3991, 0.852, 0.5101], ["O", 0.5435, 0.9398, 0.6552], ["O", 0.0135, 0.6125, 0.4936], ["O", 0.0254, 0.4189, 0.8797], ["Pr", 0.0638, 0.1806, 0.4157], ["O", 0.2614, 0.6023, 0.5177], ["O", 0.811, 0.1469, 0.8349], ["Pr", 0.7475, 0.2801, 0.3483], ["Pr", 0.3621, 0.9046, 0.3679], ["O", 0.7986, 0.993, 0.2591], ["Zr", 0.839, 0.3622, 0.6742], ["O", 0.7968, 0.2454, 0.7385], ["Zr", 0.8649, 0.2873, 0.5533], ["O", 0.7485, 0.3827, 0.5194], ["Zr", 0.6956, 0.0032, 0.6061], ["O", 0.6037, 0.862, 0.5509], ["O", 0.3489, 0.6003, 0.7799], ["O", 0.9878, 0.0371, 0.8013], ["O", 0.2584, 0.6614, 0.6942], ["O", 0.1054, 0.9083, 0.5281], ["O", 0.9278, 0.4334, 0.4091], ["O", 0.846, 0.8302, 0.5733], ["O", 0.2822, 0.458, 0.8763], ["Pr", 0.2355, 0.6414, 0.8563], ["O", 0.2254, 0.4269, 0.4374], ["Zr", 0.0569, 0.2388, 0.644], ["O", 0.1171, 0.753, 0.8743], ["Zr", 0.6173, 0.6965, 0.5862], ["Zr", 0.9956, 0.016, 0.5361], ["Zr", 0.7582, 0.6074, 0.7534], ["O", 0.866, 0.5281, 0.7164], ["O", 0.3058, 0.2194, 0.8225], ["Pr", 0.1824, 0.1067, 0.7416], ["O", 0.0585, 0.0007, 0.8927], ["Zr", 0.8721, 0.0979, 0.7659], ["O", 0.5485, 0.6082, 0.5192], ["Zr", 0.0333, 0.8209, 0.4508], ["Pr", 0.8791, 0.6267, 0.5685], ["O", 0.897, 0.788, 0.7181], ["Zr", 0.2229, 0.4137, 0.3004], ["Zr", 0.6041, 0.039, 0.8257], ["O", 0.6666, 0.1356, 0.5596], ["O", 0.9129, 0.9403, 0.4676], ["O", 0.1449, 0.9016, 0.7817], ["O", 0.1877, 0.771, 0.3182], ["Zr", 0.3736, 0.5969, 0.3982], ["Zr", 0.2059, 0.9419, 0.6034], ["O", 0.5608, 0.3268, 0.3136], ["O", 0.619, 0.2142, 0.8519], ["O", 0.2375, 0.9626, 0.6838], ["Pr", 0.6843, 0.7653, 0.4529], ["O", 0.4698, 0.7825, 0.4306], ["O", 0.7149, 0.8534, 0.6494], ["Zr", 0.8206, 0.5023, 0.4492], ["O", 0.0821, 0.0496, 0.6155], ["O", 0.2487, 0.8814, 0.4488], ["O", 0.3991, 0.13, 0.3911], ["Pr", 0.1103, 0.2291, 0.8621], ["Zr", 0.106, 0.5124, 0.4654], ["H", 0.8376, 0.0065, 0.2257], ["H", 0.8082, 0.53, 0.3004], ["H", 0.2045, 0.3957, 0.1967], ["H", 0.5106, 0.2918, 0.2823], ["H", 0.5058, 0.8742, 0.906], ["H", 0.9937, 0.4088, 0.9148], ["H", 0.1023, 0.999, 0.9245], ["H", 0.3657, 0.4773, 0.8599]]}, "structure_after_r2scan": {"lattice_angstrom": [[11.424, 0.0, 0.0], [-5.712, 9.894, 0.0], [0.0, 0.0, 25.985]], "sites_fractional": [["W", 0.1938, 0.6741, 0.0615], ["Se", 0.8606, 0.3406, 0.9971], ["Se", 0.8617, 0.3398, 0.1254], ["W", 0.3638, 0.0075, 0.062], ["Se", 0.0273, 0.6734, 0.997], ["Se", 0.0278, 0.6732, 0.1264], ["W", 0.1963, 0.175, 0.0612], ["Se", 0.8617, 0.8393, 0.9968], ["Se", 0.8607, 0.8405, 0.1255], ["W", 0.3623, 0.5066, 0.0608], ["Se", 0.029, 0.1745, 0.9966], ["Se", 0.028, 0.1735, 0.1248], ["W", 0.5286, 0.8396, 0.0612], ["Se", 0.1955, 0.5087, 0.9969], ["Se", 0.1954, 0.5076, 0.1249], ["W", 0.5282, 0.3395, 0.0608], ["Se", 0.197, 0.0061, 0.9989], ["Se", 0.1956, 0.0077, 0.1258], ["W", 0.6946, 0.6735, 0.0612], ["Se", 0.3622, 0.3402, 0.9962], ["Se", 0.3632, 0.3407, 0.1253], ["W", 0.8612, 0.0065, 0.0607], ["Se", 0.5285, 0.6733, 0.9965], ["Se", 0.5279, 0.6728, 0.1255], ["W", 0.6946, 0.1728, 0.0611], ["Se", 0.3613, 0.8402, 0.9974], ["Se", 0.3623, 0.8398, 0.1258], ["W", 0.862, 0.5075, 0.0616], ["Se", 0.5283, 0.1728, 0.9966], ["Se", 0.5297, 0.1745, 0.1259], ["W", 0.0275, 0.839, 0.0618], ["Se", 0.6954, 0.5071, 0.9969], ["Se", 0.6943, 0.5066, 0.1254], ["W", 0.0283, 0.3409, 0.0608], ["Se", 0.6944, 0.0063, 0.9964], ["Se", 0.6951, 0.0065, 0.1253], ["O", 0.364, 0.5942, 0.3235], ["Pr", 0.5025, 0.75, 0.7096], ["O", 0.6582, 0.3723, 0.4052], ["O", 0.656, 0.4204, 0.7884], ["Zr", 0.4608, 0.3333, 0.3839], ["O", 0.4579, 0.8645, 0.8667], ["O", 0.0939, 0.9822, 0.4233], ["Zr", 0.5363, 0.2328, 0.5604], ["O", 0.8667, 0.1418, 0.3644], ["Zr", 0.03, 0.8445, 0.8436], ["O", 0.4037, 0.2921, 0.4583], ["O", 0.5898, 0.0274, 0.3372], ["Pr", 0.8492, 0.3738, 0.8095], ["O", 0.4217, 0.0785, 0.5097], ["O", 0.4537, 0.3456, 0.5735], ["Zr", 0.4817, 0.2461, 0.8007], ["O", 0.8318, 0.6815, 0.4738], ["O", 0.5101, 0.5306, 0.405], ["Pr", 0.3291, 0.4051, 0.5182], ["O", 0.4245, 0.2445, 0.7249], ["O", 0.8681, 0.4805, 0.302], ["O", 0.0405, 0.4048, 0.6748], ["O", 0.9497, 0.0685, 0.6936], ["O", 0.0153, 0.7732, 0.6321], ["Zr", 0.9029, 0.8826, 0.6502], ["O", 0.9068, 0.0878, 0.5813], ["Pr", 0.0916, 0.7359, 0.7182], ["O", 0.9385, 0.4708, 0.5971], ["Zr", 0.0563, 0.5895, 0.344], ["O", 0.4367, 0.6041, 0.6278], ["O", 0.5876, 0.5977, 0.7229], ["O", 0.4654, 0.0606, 0.7769], ["O", 0.2181, 0.3224, 0.6923], ["O", 0.3936, 0.0986, 0.608], ["O", 0.2601, 0.8016, 0.5827], ["O", 0.1581, 0.3556, 0.5849], ["O", 0.0708, 0.4221, 0.3191], ["O", 0.8525, 0.6949, 0.8185], ["O", 0.9749, 0.3135, 0.4942], ["O", 0.0777, 0.555, 0.7798], ["O", 0.1993, 0.627, 0.4019], ["Pr", 0.2017, 0.5782, 0.6084], ["O", 0.039, 0.2954, 0.779], ["Zr", 0.7317, 0.9727, 0.3301], ["O", 0.1629, 0.1624, 0.4995], ["O", 0.6464, 0.2985, 0.637], ["Zr", 0.2884, 0.087, 0.4602], ["O", 0.8402, 0.2174, 0.6278], ["Zr", 0.176, 0.4699, 0.738], ["O", 0.2285, 0.359, 0.2277], ["O", 0.6826, 0.5798, 0.616], ["Pr", 0.4682, 0.4147, 0.6614], ["O", 0.9585, 0.6632, 0.3926], ["O", 0.7135, 0.8289, 0.3718], ["O", 0.6535, 0.9496, 0.7648], ["O", 0.2768, 0.3072, 0.3506], ["Pr", 0.4869, 0.0909, 0.6868], ["Pr", 0.4011, 0.8494, 0.5113], ["O", 0.5477, 0.9452, 0.6531], ["O", 0.0092, 0.6069, 0.4914], ["O", 0.0185, 0.4139, 0.8767], ["Pr", 0.0405, 0.1759, 0.4221], ["O", 0.2586, 0.5971, 0.516], ["O", 0.7996, 0.144, 0.831], ["Pr", 0.7464, 0.2735, 0.349], ["Pr", 0.3631, 0.8976, 0.3682], ["O", 0.7863, 0.9807, 0.2564], ["Zr", 0.8331, 0.3689, 0.6714], ["O", 0.7839, 0.2414, 0.7326], ["Zr", 0.8524, 0.3015, 0.5507], ["O", 0.7453, 0.3905, 0.5182], ["Zr", 0.6976, 0.0068, 0.6032], ["O", 0.605, 0.8641, 0.5475], ["O", 0.3409, 0.5973, 0.7774], ["O", 0.9846, 0.0422, 0.7977], ["O", 0.2532, 0.6594, 0.6927], ["O", 0.0929, 0.8935, 0.5276], ["O", 0.9234, 0.4248, 0.4097], ["O", 0.8391, 0.8225, 0.5699], ["O", 0.2781, 0.4584, 0.8766], ["Pr", 0.2254, 0.6331, 0.8505], ["O", 0.2193, 0.419, 0.4369], ["Zr", 0.0438, 0.2363, 0.6401], ["O", 0.1124, 0.7523, 0.8759], ["Zr", 0.612, 0.6929, 0.5857], ["Zr", 0.9947, 0.0097, 0.5352], ["Zr", 0.7539, 0.6111, 0.753], ["O", 0.861, 0.5293, 0.7166], ["O", 0.2961, 0.2196, 0.818], ["Pr", 0.1769, 0.1013, 0.7372], ["O", 0.0619, 0.0095, 0.8923], ["Zr", 0.8618, 0.0937, 0.7632], ["O", 0.5438, 0.6097, 0.5174], ["Zr", 0.0456, 0.7995, 0.4499], ["Pr", 0.8765, 0.6322, 0.5653], ["O", 0.8932, 0.7904, 0.7158], ["Zr", 0.2281, 0.4102, 0.3009], ["Zr", 0.5913, 0.0346, 0.8235], ["O", 0.6642, 0.135, 0.5535], ["O", 0.8828, 0.9924, 0.4743], ["O", 0.1375, 0.8978, 0.7814], ["O", 0.1879, 0.7624, 0.3163], ["Zr", 0.3768, 0.593, 0.3994], ["Zr", 0.2023, 0.9342, 0.6047], ["O", 0.5579, 0.3125, 0.3149], ["O", 0.6086, 0.2101, 0.8497], ["O", 0.2408, 0.9556, 0.6839], ["Pr", 0.6887, 0.7815, 0.4576], ["O", 0.4696, 0.7815, 0.4304], ["O", 0.7082, 0.8489, 0.6465], ["Zr", 0.8163, 0.5019, 0.4458], ["O", 0.0881, 0.0379, 0.6167], ["O", 0.2517, 0.8743, 0.4485], ["O", 0.3782, 0.1143, 0.3903], ["Pr", 0.1054, 0.2311, 0.856], ["Zr", 0.1037, 0.5055, 0.4646], ["H", 0.823, 0.9388, 0.2349], ["H", 0.8102, 0.5182, 0.2963], ["H", 0.1547, 0.3302, 0.204], ["H", 0.5028, 0.2668, 0.2855], ["H", 0.4483, 0.8805, 0.9026], ["H", 0.987, 0.4074, 0.9116], ["H", 0.1151, 0.0151, 0.9222], ["H", 0.3629, 0.4818, 0.8602]]}, "definitions": "The barrier for holes is the channel's valence edge less the insulator's, and that for electrons is the insulator's conduction edge less the channel's. By our own rule, the glass's valence edge passes over one filled level for every 20 anions, which in oxides usually puts it 0.2 to 0.7 eV under the highest, and with nitrogen can put it further. Its conduction edge passes over up to as many empty levels that are spread over fewer than ten atoms.", "run_times": ["r²SCAN and HSE06 on the channel in our DFT code, 2 runs (3 to 12 atoms): 24 to 45 s each on 16 vCPUs (AMD EPYC, Intel Xeon).", "melt, quench and vibrations of the glass with PET-MAD, 6 runs (98 atoms): 1,494 to 2,670 s each on 4 vCPUs (AMD EPYC).", "r²SCAN relaxation of the glass in our DFT code, 6 runs (98 atoms): 124 to 771 s each on 16 vCPUs (AMD EPYC, Intel Xeon).", "levels of the glass in our DFT code, once with HSE06 and twice with dielectric-dependent PBE0, 6 runs (98 atoms): 216 to 422 s each on 16 vCPUs (AMD EPYC, Intel Xeon).", "melt and quench of the film with PET-MAD, 16 runs (124 atoms): 1,286 to 2,872 s each on 4 vCPUs (AMD EPYC, Intel Xeon).", "relaxation of the sheet on the film with PET-MAD and D3, 16 runs (160 atoms): 384 to 839 s each on 4 vCPUs (AMD EPYC).", "r²SCAN+rVV10 relaxation of the stack in our DFT code, 16 runs (160 atoms): 88 to 340 s each on 16 vCPUs (AMD EPYC, Intel Xeon)."]}